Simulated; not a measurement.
{"title": "Selective deposition: a molecule's loss from a full layer of butanal on bare C54-TiSi₂(001), by H₂O [water]", "notation": "A star marks what is bound to the surface. Where an atom or a bond is called the face's, it may be the layer's.", "scope": "Only a few sorts of loss were searched, and “the by-product” is whatever leaves the layer. The co-reactant has to react within the layer. Any that splits elsewhere on the metal and diffuses in is left out. No other isomer of what leaves was searched.", "series": [{"series": "Selective deposition: a molecule's loss from a layer of butanal on each surface, by H₂O [water]", "what_changes": "the surface"}, {"series": "Selective deposition: a molecule's loss from a layer of each inhibitor on bare C54-TiSi₂(001), by H₂O [water]", "what_changes": "the inhibitor"}, {"series": "Selective deposition: a molecule's loss from a layer of butanal on bare C54-TiSi₂(001), by each co-reactant", "what_changes": "the co-reactant"}], "method": {"slab": "The slab was cut from the bulk crystal, with 4 atomic layers. The lowest 2 are held at the bulk's places. It carries a layer of C₄H₇O and H from butanal, held by O–Ti, C–Si and C–Ti bonds (butanal → C₄H₇O* + H*), with 6 in the cell, or 3.8 per nm². Learned potentials proposed that packing, and it's full by our own criterion. For each sort of loss up to three molecules were tried, from the half that the potential finds better held (or the nearest pairs, for a disulfide), and the easiest is given. A weaker one may go sooner, and the last ones later. For this record DFT relaxed all but the 48 held atoms of the slab's 174 (Ti₃₂Si₆₄C₂₄H₄₈O₆), in a periodic cell of 12.55 by 12.62 Å at 98° (1.57 nm²) that is 27.5 Å high.", "dft": "Plane-wave PAW DFT, with a cutoff of 540 eV (around which the plane waves fade out), a 2×2 mesh of k-points shifted from Γ by 0.5 and 0.5 of a step, Gaussian smearing of 0.2 eV and a dipole correction. Each gas is one molecule in a box, at the same cutoff. Structures were converged on r²SCAN+rVV10's own forces, to 0.03 eV/Å unless a doubt says otherwise, by our optimiser, in which a learned potential only chooses the next point. Each energy is then a single point with a search for lower electronic states, magnetic ones included. The values in optB88-vdW, rev-vdW-DF2 and RPBE are such single points on r²SCAN+rVV10's structures, and not those methods' own minima or saddles. RPBE has no dispersion term, so can put a state that dispersion binds, as it does a large adsorbed molecule, far too high.", "search_for_poses": "The bound state is the lowest unreacted one that the searches for reactions met, so only places near the reacting sites were tried.", "search_for_reactions": "The sorts of reaction were chosen by rule, from the molecule's groups and the face's sites. Each was searched with the potential PET-MAD (PET-MAD-S 1.6, learned from r²SCAN without spin), with D3(BJ) added, from many docked starts at a few sites of each kind, by climbing from half-made bonds and by driving them. DFT followed the likeliest paths of the likeliest sorts, going by their tops and by how firmly their products are held. A product is its own path's, and a lower one may lie at another site. A saddle has a negative curvature in DFT, and was followed down on both sides. No barrier was searched for between the gas, the bound state and a path's own start. A lower path, or another reaction altogether, may exist.", "warnings": "The optimiser's points go through the program's interface for dynamics, which can warn of a trajectory's energy whenever the search jumps to an unrelated structure. A real change of electronic state at a given structure shows against its single point, and is then listed as a doubt.", "states": "All of these are r²SCAN+rVV10's, unless a key names another method. An atom's number is its place in the cell, and a bonded neighbour is any atom within about 1.3 times the sum of the covalent radii, which at a saddle can be a mere contact. Energies count from the surface before the step, with any arriving gas far away. An imaginary wavenumber is from DFT's curvature along a direction that the optimiser's model gave, so its size is a lower limit. Where a molecule has no bound empty level, its LUMO is a state of its box. A d band's centre is taken from 10 eV below the Fermi level to 5 eV above. The dipole is the whole cell's, and is positive where its positive end is on top. Lists of vibrations hold the other atoms still, and so can give a smaller imaginary one. Positions are those of the molecule and the atoms that hold it, with the vacuum along +z."}, "known_errors": ["This method's transition states missed our check against measurements: r²SCAN+rVV10 put 18 of 19, mostly of small molecules on silicon and metals, lower against the gas than experiments do, and was off by 0.38 eV on average (76% of their mean size, or 3.7 decades in a rate at 250 °C), and rev-vdW-DF2 by 0.30 eV (59%). A second check judged r²SCAN+rVV10's mean errors by pass marks that we fixed beforehand. Its measurements are mostly of small molecules, and its desorptions mostly of weakly bound ones, near 200 K. The 55 free-energy barriers to desorption from metals were 22% off, mostly too high, which passes, but is no better than guessing one value for all (rev-vdW-DF2 was 30% off, mostly too low, and misses). Without Au and Ag r²SCAN+rVV10's error is 32%, which would miss. The 31 on bare oxides and graphite were 18% off, which passes (rev-vdW-DF2 was 29% off, and misses). The 20 prefactors of desorption were 1.5 decades off, mostly too high, which only just passes, but is no better than guessing one value for all. The 16 free-energy barriers to a first reaction on metals were 26% off, mostly too low, which misses (rev-vdW-DF2 was 26% off, mostly too low, and misses). The 14 free-energy barriers to a layer's decomposition on metals were 51% off, mostly too high, which misses, and is no better than guessing one value for all (rev-vdW-DF2 was 50% off, and misses). The worst was four times too high, in a perfect layer that left its fragments no free site, and 3 more layers gave no value. The 10 chances that a precursor reacts at a collision were 4.2 decades off, too high in 8, which misses, and is no better than guessing one value for all (rev-vdW-DF2 was 4.0 decades off, too high in 8, and misses). About half of those references are our estimates from the dose that saturates a face, whereas the calculation is for its best site. The 12 chances that H₂ or CH₄ reacts at a collision with a metal were 1.6 decades off, too high in 12, which passes (rev-vdW-DF2 was 1.0 decades off, too high in 10, and passes). The 43 full layers' densities were 27% off, which misses. On metals the outcome was right for 42 of 43 molecules that react on heating, and 18 of 27 that leave whole, which misses. Another 5 of its slowest cases hadn't ended. No rate was checked for a precursor of Mo, Ru or Hf, on a native oxide, or for any precursor on a layer.", "Outside the rates, energies are electronic ones, extrapolated to no smearing, with no zero-point, thermal or entropy terms and no spin–orbit coupling. They hold for this slab and coverage, and the slab's size wasn't varied for this case.", "The layer is one small, perfect patch, and its neighbours' rearranging adds noise to every energy. A molecule beside a gap, a step or an earlier loss may go much sooner. One that has made further bonds to the face or to its neighbours, which this layer leaves out, may go much later.", "These are calculated steps on ideal slabs, and no forecast of whether or where a film grows, even where the methods agree. A rule that we built on such steps called 22 of 50 published cases of selective deposition rightly (44%), where always saying “no selectivity” gets 25.", "The TiSi₂(001) slab isn't in its lowest form. The values here count from the slab as it was prepared, unless they say otherwise. We didn't test whether a state has taken a lower form."], "doubts": ["Some of these results are doubtful; see the notes after them."], "binding": {"value": {"quantity": "adsorption energy, which is negative where it binds. With its sign turned it's the barrier to desorption, if none lies in the way of adsorption", "eV": {"r²SCAN+rVV10": -0.51, "optB88-vdW": -0.53, "rev-vdW-DF2": -0.47, "RPBE": -0.08}, "agreement": "The slab's 3 methods with dispersion agree on the sign, and span 0.06 eV, or 12% of r²SCAN+rVV10's value. RPBE, without dispersion, has the same sign as r²SCAN+rVV10."}, "held_by": "1 hydrogen bond between its H and the face's O", "shortest_distances_Å": {"its H to the face's O": 1.87}, "states": {"the surface alone": {"bonded_neighbours_Å": {"Ti77": "O127 1.88, H174 1.92, C126 2.46, 8 Si at 2.62 to 2.86", "O127": "C126 1.42, Ti77 1.88"}, "bader_charges_e": {"Ti77": 1.49, "O127": -1.07}, "work_function_eV": 3.72, "d_band_centres_from_the_fermi_level_eV": {"Ti77": 0.63}, "dipole_e_Å": 0.13}, "the free molecule": {"bonded_neighbours_Å": {"O175": "H176 0.96, H177 0.96", "H176": "O175 0.96"}, "bader_charges_e": {"O175": -1.13, "H176": 0.57}, "homo_lumo_gap_eV": {"r²SCAN+rVV10": 7.22}}, "the bound molecule": {"bonded_neighbours_Å": {"Ti77": "O127 1.90, H174 1.91, C126 2.48, 8 Si at 2.60 to 2.87", "O127": "C126 1.43, Ti77 1.90", "O175": "H177 0.96, H176 0.97", "H176": "O175 0.97"}, "bader_charges_e": {"Ti77": 1.48, "O127": -1.09, "O175": -1.19, "H176": 0.61, "sum over the atoms from the gas": -0.03}, "work_function_eV": 3.99, "dipole_e_Å": -0.11}}, "vibrations": {"method": "r²SCAN+rVV10, harmonic, with imaginary wavenumbers written as negative", "moving_atoms": "H2O2", "zero_point_energy_less_the_reactants_eV": 0.06, "wavenumbers_per_cm": [3807, 3570, 1637, 630, 596, 563, 344, 266, 154, 136, 57, 40]}, "positions_Å": "Ti77 4.88 3.98 12.47; C126 4.44 1.88 13.70; O127 4.74 3.19 14.18; O175 2.83 4.43 15.88; H176 3.52 4.04 15.31; H177 2.42 5.11 15.34"}, "reactions": [{"sort": "the group's replacement by the co-reactant", "equation": "C₄H₇O* + H₂O → butanal + OH*", "reacting_bonds": {"where_the_path's_search_began": "at a Ti atom bonded to one C, eight Si and two Ti, for the first molecule that was tried", "bonds_to_form": ["H176–C126"], "bonds_to_break": ["O175–H176", "C126–Si81", "C126–Si94"], "pairs_that_the_search_drew_together": ["O175–Ti73"], "bonds_free_to_break_or_stay": ["C126–Ti77", "O127–Ti77"]}, "outcome": "Two saddles were found on the path.", "doubts": ["Some of these results are doubtful; see the notes after them."], "values": [{"quantity": "barrier, from the bound molecule to the highest saddle", "eV": {"r²SCAN+rVV10": 0.16, "optB88-vdW": 0.14, "rev-vdW-DF2": 0.16, "RPBE": 0.26}, "agreement": "The slab's 3 methods with dispersion span 0.02 eV, or 12% of r²SCAN+rVV10's value."}, {"quantity": "energy of the highest saddle, from the reactants apart", "eV": {"r²SCAN+rVV10": -0.36, "optB88-vdW": -0.38, "rev-vdW-DF2": -0.31, "RPBE": 0.18}, "agreement": "The slab's 3 methods with dispersion agree on the sign, and span 0.07 eV, or 19% of r²SCAN+rVV10's value. RPBE, without dispersion, has the opposite sign to r²SCAN+rVV10."}, {"quantity": "reaction energy with all the products on the surface, from the reactants apart", "eV": {"r²SCAN+rVV10": -1.0, "optB88-vdW": -1.14, "rev-vdW-DF2": -0.94, "RPBE": -0.77}, "agreement": "The slab's 3 methods with dispersion agree on the sign, and span 0.20 eV, or 20% of r²SCAN+rVV10's value. RPBE, without dispersion, has the same sign as r²SCAN+rVV10."}, {"quantity": "reaction energy with the by-product in the gas, from the reactants apart", "eV": {"r²SCAN+rVV10": 0.36, "optB88-vdW": 0.32, "rev-vdW-DF2": 0.33, "RPBE": -0.88}, "agreement": "The slab's 3 methods with dispersion agree on the sign, and span 0.04 eV, or 11% of r²SCAN+rVV10's value. RPBE, without dispersion, has the opposite sign to r²SCAN+rVV10."}, {"quantity": "desorption energy of the by-product, which includes the surface's relaxation afterwards, with no barrier searched for", "eV": {"r²SCAN+rVV10": 1.36, "optB88-vdW": 1.46, "rev-vdW-DF2": 1.28, "RPBE": -0.11}, "agreement": "The slab's 3 methods with dispersion agree on the sign, and span 0.18 eV, or 13% of r²SCAN+rVV10's value. RPBE, without dispersion, has the opposite sign to r²SCAN+rVV10."}], "notes": ["Where two minima follow each other on the path, the saddle between them wasn't located. They can differ in conformation or in bonding."], "states": [{"state": "the path's start", "is": "a minimum", "energy_eV": -0.46, "lengths_Å": {"H176–C126": 2.39, "O175–H176": 0.99, "C126–Si81": 1.93, "C126–Si94": 2.0, "O175–Ti73": 2.35, "C126–Ti77": 2.54, "O127–Ti77": 1.92}, "other_bonds_since_the_reactants": "Ti73–C98 parted"}, {"state": "saddle 1", "is": "a saddle", "energy_eV": -0.39, "lengths_Å": {"H176–C126": 2.29, "O175–H176": 0.99, "C126–Si81": 1.91, "C126–Si94": 2.17, "O175–Ti73": 2.33, "C126–Ti77": 2.39, "O127–Ti77": 1.94}, "angles_deg": {"O175–H176–C126": 131, "Si81–C126–H176": 84, "Si94–C126–H176": 157, "Ti77–C126–H176": 90}, "imaginary_wavenumber_per_cm": 77, "bonded_neighbours_Å": {"Ti73": "O175 2.33, Si57 2.54, Si83 2.60, Si93 2.61, Si66 2.62, Si89 2.62, Si81 2.63, Si90 2.73", "Ti77": "H174 1.90, O127 1.94, C126 2.39, 8 Si at 2.59 to 2.97", "Si81": "C126 1.91, Si90 2.38, Si58 2.47, Si94 2.66, Ti74 2.61, Ti49 2.63, Ti73 2.63, Ti77 2.97", "Si94": "C126 2.17, Si70 2.46, Si85 2.52, Si81 2.66, Ti50 2.61, Ti77 2.69, Ti78 2.85, Ti74 2.87", "C126": "O127 1.41, C125 1.53, Si81 1.91, Si94 2.17, Ti77 2.39", "O127": "C126 1.41, Ti77 1.94", "O175": "H177 0.97, H176 0.99, Ti73 2.33", "H176": "O175 0.99"}, "bader_charges_e": {"Ti73": 1.29, "Ti77": 1.46, "Si81": 0.2, "Si94": -0.03, "C126": -0.65, "O127": -1.13, "O175": -1.23, "H176": 0.64}, "work_function_eV": 3.71, "dipole_e_Å": 0.14, "other_bonds_since_the_reactants": "Ti73–C98 parted"}, {"state": "intermediate 1", "is": "a minimum", "energy_eV": -0.54, "lengths_Å": {"H176–C126": 2.21, "O175–H176": 0.99, "C126–Si81": 1.89, "C126–Si94": 2.75, "O175–Ti73": 2.28, "C126–Ti77": 2.31, "O127–Ti77": 2.07}, "bonded_neighbours_Å": {"Ti73": "O175 2.28, Si57 2.55, Si83 2.61, Si93 2.61, Si89 2.61, Si66 2.64, Si90 2.70, Si81 2.74", "Ti77": "H174 1.92, O127 2.07, C126 2.31, 8 Si at 2.61 to 2.80", "Si81": "C126 1.89, Si90 2.45, Si94 2.53, Si58 2.59, Ti74 2.59, Ti49 2.69, Ti73 2.74, Ti77 2.77", "Si94": "Si70 2.42, Si81 2.53, Si85 2.57, Si82 2.86, Ti50 2.54, Ti74 2.71, Ti77 2.74, Ti78 2.87", "C126": "O127 1.34, C125 1.51, Si81 1.89, Ti77 2.31", "O127": "C126 1.34, Ti77 2.07", "O175": "H177 0.97, H176 0.99, Ti73 2.28", "H176": "O175 0.99"}, "bader_charges_e": {"Ti73": 1.31, "Ti77": 1.42, "Si81": 0.26, "Si94": -0.41, "C126": -0.27, "O127": -1.2, "O175": -1.23, "H176": 0.64}, "work_function_eV": 3.73, "dipole_e_Å": 0.13, "other_bonds_since_the_reactants": "Ti73–C98 parted"}, {"state": "saddle 2", "is": "a saddle", "energy_eV": -0.36, "lengths_Å": {"H176–C126": 1.5, "O175–H176": 1.14, "C126–Si81": 1.96, "C126–Si94": 3.07, "O175–Ti73": 2.08, "C126–Ti77": 2.4, "O127–Ti77": 1.95}, "angles_deg": {"O175–H176–C126": 170, "Si81–C126–H176": 82, "Si94–C126–H176": 136, "Ti77–C126–H176": 120}, "imaginary_wavenumber_per_cm": 940, "bonded_neighbours_Å": {"Ti73": "O175 2.08, Si57 2.54, Si83 2.60, Si89 2.60, Si93 2.61, Si66 2.62, Si90 2.67, Si81 2.83", "Ti77": "H174 1.94, O127 1.95, C126 2.40, 8 Si at 2.63 to 2.83", "Si81": "C126 1.96, Si90 2.48, Si94 2.51, Si58 2.60, Ti74 2.62, Ti77 2.66, Ti49 2.69, Ti73 2.83", "Si94": "Si70 2.42, Si81 2.51, Si85 2.56, Si82 2.82, Ti50 2.49, Ti74 2.71, Ti77 2.78, Ti78 2.84", "C126": "O127 1.36, C125 1.52, Si81 1.96, Ti77 2.40", "O127": "C126 1.36, Ti77 1.95", "O175": "H177 0.96, H176 1.14, Ti73 2.08", "H176": "O175 1.14"}, "bader_charges_e": {"Ti73": 1.35, "Ti77": 1.46, "Si81": 0.19, "Si94": -0.47, "C126": -0.27, "O127": -1.13, "O175": -1.2, "H176": 0.49}, "work_function_eV": 3.81, "dipole_e_Å": 0.06, "other_bonds_since_the_reactants": "Ti73–C98 parted"}, {"state": "intermediate 2", "is": "a minimum", "energy_eV": -1.51, "lengths_Å": {"H176–C126": 1.09, "O175–H176": 2.16, "C126–Si81": 2.12, "C126–Si94": 3.28, "O175–Ti73": 1.85, "C126–Ti77": 2.49, "O127–Ti77": 1.85}, "bonded_neighbours_Å": {"Ti73": "O175 1.85, Si93 2.60, Si89 2.60, Si83 2.60, Si57 2.62, Si90 2.67, Si66 2.73, Si81 2.85", "Ti77": "O127 1.85, H174 1.96, C126 2.49, 8 Si at 2.63 to 2.85", "Si81": "C126 2.12, Si90 2.49, Si94 2.51, Si58 2.63, Ti77 2.64, Ti74 2.65, Ti49 2.70, Ti73 2.85", "Si94": "Si70 2.43, Si81 2.51, Si85 2.55, Si82 2.84, Ti50 2.49, Ti74 2.71, Ti77 2.77, Ti78 2.85", "C126": "H176 1.09, O127 1.40, C125 1.54, Si81 2.12, Ti77 2.49", "O127": "C126 1.40, Ti77 1.85", "O175": "H177 0.96, Ti73 1.85", "H176": "C126 1.09"}, "bader_charges_e": {"Ti73": 1.46, "Ti77": 1.5, "Si81": -0.01, "Si94": -0.52, "C126": 0.03, "O127": -1.1, "O175": -1.18, "H176": 0.05}, "work_function_eV": 3.86, "dipole_e_Å": 0.01, "other_bonds_since_the_reactants": "Ti73–C98 parted"}, {"state": "the path's end", "is": "a minimum", "energy_eV": -1.0, "lengths_Å": {"H176–C126": 1.1, "O175–H176": 2.13, "C126–Si81": 3.12, "C126–Si94": 3.64, "O175–Ti73": 1.87, "C126–Ti77": 3.09, "O127–Ti77": 2.12}, "bonded_neighbours_Å": {"Ti73": "O175 1.87, Si93 2.57, Si83 2.61, Si89 2.63, Si57 2.63, Si90 2.70, Si66 2.74, Si81 2.78", "Ti77": "H174 1.94, O127 2.12, 8 Si at 2.59 to 2.80", "Si81": "Si58 2.40, Si90 2.49, Si94 2.50, Ti49 2.57, Ti74 2.58, Ti77 2.75, Ti73 2.78", "Si94": "Si70 2.42, Si81 2.50, Si85 2.55, Si82 2.89, Ti50 2.51, Ti77 2.69, Ti74 2.78, Ti78 2.88", "C126": "H176 1.10, O127 1.24, C125 1.48", "O127": "C126 1.24, Ti77 2.12", "O175": "H177 0.96, Ti73 1.87", "H176": "C126 1.10"}, "bader_charges_e": {"Ti73": 1.46, "Ti77": 1.39, "Si81": -0.6, "Si94": -0.49, "C126": 0.88, "O127": -1.25, "O175": -1.19, "H176": 0.11}, "work_function_eV": 3.56, "dipole_e_Å": 0.27, "other_bonds_since_the_reactants": "Ti73–C98 parted"}, {"state": "the surface after the step", "is": "a minimum", "lengths_Å": {"O175–Ti73": 1.84}, "bonded_neighbours_Å": {"Ti73": "O175 1.84, Si93 2.56, Si83 2.61, Si89 2.63, Si57 2.66, Si90 2.68, Si66 2.75, Si81 2.77", "Ti77": "H174 1.91, 8 Si at 2.50 to 2.74", "Si81": "Si58 2.43, Si94 2.46, Si90 2.52, Ti49 2.57, Ti74 2.63, Ti77 2.71, Ti73 2.77", "Si94": "Si70 2.43, Si81 2.46, Si85 2.53, Si82 2.93, Ti50 2.55, Ti77 2.66, Ti74 2.78, Ti78 2.92", "O175": "H177 0.96, Ti73 1.84"}, "bader_charges_e": {"Ti73": 1.46, "Ti77": 1.25, "Si81": -0.59, "Si94": -0.49, "O175": -1.18}, "work_function_eV": 3.83, "dipole_e_Å": 0.04, "other_bonds_since_the_reactants": "Ti73–C98 parted"}, {"state": "the leaving gas", "is": "a molecule of C₄H₈O", "lengths_Å": {"H176–C126": 1.11}, "bonded_neighbours_Å": {"C126": "H176 1.11, O127 1.20, C125 1.50", "O127": "C126 1.20", "H176": "C126 1.11"}, "bader_charges_e": {"C126": 1.07, "O127": -1.17, "H176": 0.0}, "homo_lumo_gap_eV": {"r²SCAN+rVV10": 4.53}}], "vibrations_at_its_top": {"method": "r²SCAN+rVV10, harmonic, with imaginary wavenumbers written as negative", "moving_atoms": "C4H9O2Si", "zero_point_energy_less_the_reactants_eV": -0.03, "wavenumbers_per_cm": [3771, 3091, 3083, 3065, 3014, 3007, 2973, 2939, 1520, 1487, 1483, 1469, 1426, 1391, 1358, 1316, 1290, 1251, 1241, 1129, 1121, 1083, 1046, 971, 877, 865, 766, 736, 705, 620, 511, 435, 397, 361, 310, 290, 281, 259, 249, 246, 212, 203, 166, 118, 106, 76, 69, -928]}, "positions_Å": {"saddle 2": "Ti73 0.60 2.57 12.44; Ti77 4.82 3.93 12.59; Si81 3.30 1.75 12.53; Si94 5.76 1.33 12.30; C123 6.14 0.93 16.89; C124 5.70 1.94 15.85; C125 4.30 1.67 15.34; C126 3.75 2.58 14.25; O127 4.05 3.90 14.38; H128 7.15 1.14 17.26; H129 6.16 -0.08 16.47; H130 5.46 0.92 17.75; H131 5.74 2.95 16.27; H132 6.40 1.93 15.01; H133 3.60 1.76 16.19; H134 4.21 0.63 15.01; O175 1.14 2.83 14.43; H176 2.26 2.62 14.39; H177 1.06 3.73 14.78", "the surface after the step": "Ti49 2.70 3.13 10.23; Si58 3.56 0.53 10.25; Ti73 0.66 2.58 12.60; Ti74 4.02 -0.76 12.45; Ti77 4.89 3.95 12.33; Si81 3.29 1.77 12.34; Si90 1.47 0.03 12.42; Si94 5.73 1.43 12.35; O175 0.86 2.84 14.41; H177 1.04 3.59 14.98"}, "notes_on_the_results": {"doubts": ["C126–Si81 parted between intermediate 2 and the path's end, where no saddle was located, so the saddles given are those of other parts of the step."]}}], "rates": {"about": "Rates are by transition-state theory, from each named method's energies on r²SCAN+rVV10's structures, with a value for each temperature. The spread is the range of the methods' logarithms. rev-vdW-DF2 and optB88-vdW are close kin, so their agreement shows little. Gases are ideal, with their translation, rigid rotation, symmetry number and spin. Calculated vibrations are r²SCAN+rVV10's harmonic ones, of the whole molecule and of the surface's light atoms that it engages. A small imaginary one counts as real, and any under 50 cm⁻¹ is raised to that. Every site is taken to cover 0.2 nm², to match the calculated one, to ignore its neighbours and to trap each molecule that strikes it while it's empty. Desorption follows from that by detailed balance. “At once” marks a constant over kT/h, about 10¹³ s⁻¹, where this theory fails and no spread is given. A reaction's rate is how fast an unreacted site is converted for good, if that were its only reaction. A layer's group that leaves as a molecule counts as lost only once it's in the gas. The rate includes the wait for a molecule, so it can't exceed the collisions, and methods that all reach that limit may still differ on the barrier. Tunnelling, other conformers and a weakly bound molecule's free gliding are left out, so the spread isn't the whole error. These are single steps on an ideal face, and not rates of growth.", "celsius": [150, 250, 350, 450], "gas_pressure_Pa": 10, "log10_collisions_with_a_site_per_second": [4.8, 4.7, 4.7, 4.7], "the_whole_molecule": {"vibrations": "calculated", "entropy_of_adsorption_J_per_mol_K_at_250_C_and_1_bar": -113, "desorption": {"log10_prefactor_per_second_at_250_C": 14.4, "arrhenius_activation_energy_eV_at_250_C": {"r²SCAN+rVV10": 0.41, "rev-vdW-DF2": 0.36, "optB88-vdW": 0.42}, "log10_rate_constant_per_second": {"r²SCAN+rVV10": [9.6, 10.5, 11.1, 11.6], "rev-vdW-DF2": [10.1, 10.9, 11.5, 11.8], "optB88-vdW": [9.4, 10.3, 11.0, 11.4], "spread": [0.7, 0.6, 0.5, 0.4]}}, "log10_share_of_sites_taken_if_it_did_not_react": {"r²SCAN+rVV10": [-4.8, -5.8, -6.4, -6.9], "rev-vdW-DF2": [-5.3, -6.2, -6.8, -7.2], "optB88-vdW": [-4.6, -5.6, -6.3, -6.8], "spread": [0.7, 0.6, 0.5, 0.4]}}, "reactions": [{"equation": "C₄H₇O* + H₂O → butanal + OH*", "note": "Its path passes through a minimum at -1.51 eV in r²SCAN+rVV10, and its rate includes the wait there, with another state's vibrations standing in for that minimum's.", "vibrations": "calculated", "over_its_transition_state_from_the_bound_molecule": {"log10_prefactor_per_second_at_250_C": 10.9, "arrhenius_activation_energy_eV_at_250_C": {"r²SCAN+rVV10": 0.04, "rev-vdW-DF2": 0.04, "optB88-vdW": 0.03}, "log10_rate_constant_per_second": {"r²SCAN+rVV10": [10.5, 10.6, 10.6, 10.7], "rev-vdW-DF2": [10.5, 10.6, 10.6, 10.7], "optB88-vdW": [10.6, 10.7, 10.7, 10.8], "spread": [0.1, 0.1, 0.1, 0.1]}}, "log10_reverse_rate_constant_per_second": {"r²SCAN+rVV10": [5.0, 6.2, 7.0, 7.6], "rev-vdW-DF2": [5.1, 6.3, 7.1, 7.7], "optB88-vdW": [3.7, 5.2, 6.2, 6.9], "spread": [1.4, 1.1, 0.9, 0.8]}, "desorption_of_its_by_product": {"log10_prefactor_per_second_at_250_C": 17.6, "arrhenius_activation_energy_eV_at_250_C": {"r²SCAN+rVV10": 1.26, "rev-vdW-DF2": 1.17, "optB88-vdW": 1.35}, "log10_rate_constant_per_second": {"r²SCAN+rVV10": [2.6, 5.5, 7.4, 8.8], "rev-vdW-DF2": [3.7, 6.4, 8.2, 9.4], "optB88-vdW": [1.5, 4.6, 6.7, 8.2], "spread": [2.2, 1.8, 1.5, 1.2]}}, "log10_chance_that_a_colliding_molecule_reacts_before_it_leaves": {"r²SCAN+rVV10": [-1.5, -0.8, -0.7, -0.9], "rev-vdW-DF2": [-1.1, -0.7, -0.9, -1.2], "optB88-vdW": [-1.0, -0.5, -0.5, -0.8], "spread": [0.5, 0.3, 0.4, 0.4]}, "log10_rate_per_site_per_second": {"r²SCAN+rVV10": [-3.4, 0.6, 3.2, 3.7], "rev-vdW-DF2": [-2.0, 1.8, 3.6, 3.4], "optB88-vdW": [-3.9, 0.3, 3.0, 3.9], "spread": [1.9, 1.5, 0.6, 0.5]}}]}, "notes_on_the_results": {"doubts": ["This four-layer slab takes a slight (2×1) distortion, which is calculated and not a measured one.", "The layer is crowded, in that its weakest molecule gains 0.9 eV less than a lone one in r²SCAN+rVV10. Any one molecule's loss can relieve that, so a fast loss may only thin the layer."]}, "run_times": ["r²SCAN+rVV10 relaxation, with the learned potential PET-MAD choosing the steps, 6 runs (164 to 177 atoms): 104 to 631 s each on 16 vCPUs (AMD EPYC, Intel Xeon).", "r²SCAN+rVV10 single point, with a search for lower electronic states, 12 runs (164 to 177 atoms): 913 to 2,891 s each on 16 vCPUs (AMD EPYC, Intel Xeon).", "r²SCAN+rVV10 relaxation of a molecule in the DFT code, with the learned potential PET-MAD choosing the steps, 2 runs (3 to 13 atoms): 14 to 89 s each on 8 vCPUs (AMD EPYC, Intel Xeon).", "r²SCAN+rVV10 single point of a molecule in the DFT code, with a search for lower electronic states, 2 runs (3 to 13 atoms): 15 to 88 s each on 8 vCPUs (AMD EPYC, Intel Xeon).", "search for the step's paths with the learned potential PET-MAD and D3(BJ) (177 atoms): 10,701 s on 32 vCPUs (Intel Xeon).", "r²SCAN+rVV10 search for saddles and their ends in the DFT code, with the learned potential PET-MAD choosing the steps (177 atoms): 21,372 s on 16 vCPUs (Intel Xeon).", "anneals by molecular dynamics, and relaxations with a learned potential, and not DFT (164 atoms): 42 s on one shared H100.", "rev-vdW-DF2 single point of a molecule in the DFT code, with a search for lower electronic states, 2 runs (3 to 13 atoms): 9 to 27 s each on 8 vCPUs (AMD EPYC).", "optB88-vdW single point of a molecule in the DFT code, with a search for lower electronic states, 2 runs (3 to 13 atoms): 16 to 22 s each on 8 vCPUs (AMD EPYC).", "RPBE single point of a molecule in the DFT code, with a search for lower electronic states, 2 runs (3 to 13 atoms): 6 to 13 s each on 8 vCPUs (AMD EPYC).", "rev-vdW-DF2 single point, with a search for lower electronic states (174 atoms): 702 s on 16 vCPUs (Intel Xeon).", "optB88-vdW single point, with a search for lower electronic states (174 atoms): 659 s on 16 vCPUs (Intel Xeon).", "RPBE single point, with a search for lower electronic states (174 atoms): 527 s on 16 vCPUs (AMD EPYC).", "rev-vdW-DF2 single points on 7 structures in the DFT code, with a search for lower electronic states (177 atoms): 4,849 s on 16 vCPUs (Intel Xeon).", "optB88-vdW single points on 7 structures in the DFT code, with a search for lower electronic states (177 atoms): 5,300 s on 16 vCPUs (Intel Xeon).", "RPBE single points on 7 structures in the DFT code, with a search for lower electronic states (177 atoms): 4,478 s on 16 vCPUs (Intel Xeon).", "r²SCAN+rVV10 force constants by finite differences in the DFT code, 9 runs (164 to 177 atoms): 931 to 8,495 s each on 16 vCPUs (AMD EPYC, Intel Xeon).", "r²SCAN+rVV10 force constants by finite differences in the DFT code, 2 runs (3 to 13 atoms): 57 to 1,212 s each on 8 vCPUs (AMD EPYC, Intel Xeon)."]}